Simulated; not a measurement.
{"formula": "RhGeF6", "space_group": "P-1", "property": "electric field gradients and quadrupole couplings", "method": {"name": "r²SCAN", "program": "dft", "known_error": "In our tests on 74 crystals, none a known magnet or with a U, 83 quadrupole couplings lay typically 10% from the measured ones, but small ones can be far off, and in four salts with nearly degenerate d orbitals Fe's Mössbauer splittings were mostly 1.6 to 3 times too large."}, "notes": ["The gradients are for atoms at rest. Vzz is the tensor's principal value of largest size. A coupling is the size of eQVzz/h, for the isotope's tabulated quadrupole moment Q (Stone, IAEA, INDC(NDS)-0833, 2021). A site's number counts its element's sites in the structure's order.", "The gradients are those of the magnetic state, whose order, uneven filling of the orbitals or slight distortion can give a site a gradient or an asymmetry that the structure's symmetry forbids. Where it makes a site's atoms differ, the largest is given. An NQR line leaves out the hyperfine field of that order, which would split it.", "The remaining notes are on the crystal's structure and ground state.", "r²SCAN can choose the wrong magnetic order, or give one to a crystal that really has none."], "caution": "The crystal's structure or ground state is in some doubt; see the notes after the results.", "structure": {"cell": {"a": 4.865, "b": 5.064, "c": 5.261, "alpha": 63.94, "beta": 89.71, "gamma": 61.03}, "sites": [["Rh", "1a", 0, 0, 0], ["Ge", "1f", 0.5, 0, 0.5], ["F", "2i", 0.123, 0.1513, 0.2606], ["F", "2i", 0.2643, 0.1514, 0.7321], ["F", "2i", 0.4446, 0.4132, 0.2878]], "relaxed_in": "r²SCAN", "starting_structure": "a calculated one from the Alexandria database"}, "values": {"sites": {"Rh": {"Vzz_1e21_V_per_m2": -16.7, "asymmetry": 0.03}, "Ge": {"Vzz_1e21_V_per_m2": -7.61, "asymmetry": 0.06, "Vzz_axis": "towards a neighbouring F", "isotope": "73Ge", "quadrupole_coupling_size_MHz": 36.1, "highest_NQR_line_MHz": 6.01}, "F1": {"Vzz_1e21_V_per_m2": 16.8, "asymmetry": 0.42}, "F2": {"Vzz_1e21_V_per_m2": 16.4, "asymmetry": 0.41}, "F3": {"Vzz_1e21_V_per_m2": 16.7, "asymmetry": 0.16}}}, "ground_state": {"method": "r²SCAN", "program": "dft", "energy_above_hull_meV_per_atom": 26, "magnetic_order": "ferromagnetic", "kind_of_order_is_decided_in_this_method": false}, "notes_on_the_results": {"notes": ["By Löwdin's projections, Ge's p orbital along the axis of Vzz holds 0.46 electrons, and the two across it 0.45 each on average. These counts move charge from anions to cations, so they compare only between sites with like neighbours, and to about 0.03 electron. In our tests an imbalance of under 0.2 electron followed the gradient poorly.", "The remaining notes are on the crystal's structure and ground state.", "The magnetic order is undecided, since the lowest states are too close to rank with confidence.", "The gap depends on the order: in r²SCAN and on the same k-points, another state, with opposed spins and no net moment, has a gap that is 0.18 eV wider.", "Without a U, the gap in r²SCAN of a compound with moments on an open d shell can be several times too narrow.", "The ground state leaves out spin–orbit coupling, which is strong on Rh, and can change or remove the moments, and with them the order and any gap."]}, "run_times": {"this_property": ["r²SCAN single point with electric field gradients (8 atoms, 432 k-points, spin-polarised): 36 s on 16 vCPUs (AMD EPYC).", "r²SCAN single point (8 atoms, 432 k-points, spin-polarised): 38 s on 16 vCPUs (AMD EPYC).", "Together these used 20 vCPU-minutes."]}}